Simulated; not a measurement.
{"formula": "La2PtTe", "space_group": "P6_3/mmc", "property": "electric field gradients and quadrupole couplings", "method": {"name": "r²SCAN+rVV10", "program": "dft", "known_error": "These runs use's own PAW data, which differ from the ground state's."}, "notes": ["The gradients are for atoms at rest. Vzz is the tensor's principal value of largest size. A coupling is the size of eQVzz/h, for the isotope's tabulated quadrupole moment Q (Stone, IAEA, INDC(NDS)-0833, 2021).", "Spin–orbit coupling is left out, which can move the gradients at and beside Pt and Te. In our tests it moved some heavy elements' by next to nothing, and Bi's in Bi₂Se₃ by over half.", "We haven't compared a gradient at Pt with measurement, so the known error doesn't cover it."], "caution": "Some of these results are doubtful; see the notes after them.", "structure": {"cell": {"a": 4.269, "c": 15.658}, "sites": [["La", "4f", "1/3", "2/3", 0.6063], ["Pt", "2a", 0, 0, 0], ["Te", "2c", "1/3", "2/3", 0.25]], "relaxed_in": "r²SCAN+rVV10", "starting_structure": "a calculated one from the Alexandria database"}, "values": {"sites": {"La": {"Vzz_1e21_V_per_m2": -8.17, "asymmetry": 0.0, "isotope": "139La", "quadrupole_coupling_size_MHz": 40.7, "highest_NQR_line_MHz": 8.72}, "Pt": {"Vzz_1e21_V_per_m2": -7.15, "asymmetry": 0.0, "Vzz_axis": "along c"}, "Te": {"Vzz_1e21_V_per_m2": 4.97, "asymmetry": 0.0}}}, "ground_state": {"method": "r²SCAN+rVV10", "program": "dft", "energy_above_hull_meV_per_atom": 45, "magnetic_order": "none"}, "notes_on_the_results": {"notes": ["By Löwdin's projections in the DFT code, Pt's d orbitals hold 9.00 electrons, and dxy + dx²−y² − (dxz + dyz)/2 − dz² is −0.01, with z along the axis of Vzz. These counts move charge from anions to cations, so they compare only between sites with like neighbours, and to about 0.03 electron. A positive imbalance makes Vzz more positive, but uneven p orbitals, which aren't counted, often outweigh it.", "The gradient at Pt is what is left of large parts that cancel.", "At La and Te, a coarser mesh of k-points may change the gradient by up to a quarter, or by 0.04 × 10²¹ V/m² where it is small.", "The remaining notes are on the crystal's structure and ground state.", "Another structure of this formula, one from Alexandria in space group R-3m, lies 11 meV per atom below the crystal."]}, "run_times": {"this_property": ["r²SCAN+rVV10 single point with electric field gradients (8 atoms, 2,166 k-points): 57 s on 4 vCPUs (Intel Xeon).", "r²SCAN+rVV10 single point with electric field gradients on a coarser k-mesh as a check (8 atoms, 900 k-points): 58 s on 4 vCPUs (Intel Xeon).", "r²SCAN+rVV10 single point (8 atoms, 576 k-points): 28 s on 4 vCPUs (AMD EPYC).", "Together these used 9.5 vCPU-minutes."]}}